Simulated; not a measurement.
{"formula": "CuOs2F12", "space_group": "P-1", "property": "Mössbauer parameters", "of": {"nucleus": "189Os"}, "method": {"name": "r²SCAN+rVV10", "program": "dft", "known_error": "These runs use the DFT code's usual PAW data, as the ground state did."}, "notes": ["The parameters are for atoms at rest. Velocities are for the γ ray of 36.2 keV. They are calculated without the U, on the structure and in the magnetic order that r²SCAN+U+rVV10 gave. The coupling is eQVzz, for the ground level's tabulated quadrupole moment Q of +860 mb (Stone, IAEA, INDC(NDS)-0833, 2021).", "The hyperfine field rests on the calculated magnetic order, leaves out its orbital and dipolar parts, which can be as large, and isn't given as a value. It has hardly been tested at this nucleus, and may be several times off.", "The isomer shift is against a source of ¹⁸⁹Ir, from the density at the nucleus by a straight line that is fitted to the measured shifts of 5 sites. So few sites, none of them in an alloy, make the known error itself unsure, and three of them are complex ions, which we calculated in salts of our own choice. We haven't compared this nucleus's calculated couplings with measured ones.", "Spin–orbit coupling is left out, which can move the gradients at and beside Os. In our tests it moved some heavy elements' by next to nothing, and Bi's in Bi₂Se₃ by over half.", "The gradients are those of the magnetic state, whose order, uneven filling of the orbitals or slight distortion can give a site a gradient or an asymmetry that the structure's symmetry forbids.", "The gradient at Os depends on how its open d shell is filled, which spin–orbit coupling, left out here, can change. In our tests on four salts of Fe with nearly degenerate d orbitals, the splittings were mostly 1.6 to 3 times too large.", "Where the asymmetry is near 1, the signs and Vzz's axis say little.", "The remaining notes are on the crystal's structure and ground state.", "The magnetic orders were compared without spin–orbit coupling, which is strong on Os, and can change which is lowest.", "r²SCAN+U+rVV10 can choose the wrong magnetic order, or give one to a crystal that really has none."], "caution": "The crystal's structure or ground state is in some doubt; see the notes after the results.", "values": {"sites": {"Os": {"isomer_shift_mm_per_s": 0.26, "quadrupole_coupling_mm_per_s": -6.1, "Vzz_1e21_V_per_m2": -8.56, "asymmetry": 0.83, "Vzz_axis": "towards a neighbouring F", "contact_hyperfine_field_T": null}}}, "structure": {"cell": {"a": 4.912, "b": 5.323, "c": 8.427, "alpha": 104.04, "beta": 88.9, "gamma": 117.25}, "sites": [["Cu", "1a", 0, 0, 0], ["Os", "2i", 0.2342, 0.4918, 0.741], ["F", "2i", 0.1885, 0.7393, 0.2852], ["F", "2i", 0.2002, 0.7432, 0.9435], ["F", "2i", 0.2123, 0.7367, 0.627], ["F", "2i", 0.2707, 0.251, 0.8752], ["F", "2i", 0.2854, 0.2556, 0.5572], ["F", "2i", 0.3282, 0.2696, 0.2124]], "relaxed_in": "r²SCAN+U+rVV10 (U = 3 eV on Cu)", "starting_structure": "a guess, made by putting other elements into another crystal's structure, and relaxing or resizing it with learned potentials"}, "ground_state": {"method": "r²SCAN+U+rVV10", "program": "dft", "energy_above_hull_meV_per_atom": 0, "magnetic_order": "antiferromagnetic"}, "notes_on_the_results": {"notes": ["At Os the calculation gives a contact hyperfine field of size 133.6 T.", "By Löwdin's projections in the DFT code, Os's d orbitals hold 5.36 electrons, and dxy + dx²−y² − (dxz + dyz)/2 − dz² is −0.02, with z along the axis of Vzz. These counts move charge from anions to cations, so they compare only between sites with like neighbours, and to about 0.03 electron. A positive imbalance makes Vzz more positive, but uneven p orbitals, which aren't counted, often outweigh it.", "The remaining notes are on the crystal's structure and ground state.", "The electrons with a U may settle in several states, and this is the lowest that a search found in this cell.", "The crystal has moments on Os, which has no U, and in our tests on such compounds the gap in r²SCAN+U+rVV10 was typically a third of HSE06's."]}, "run_times": {"this_property": ["r²SCAN+rVV10 single point with electric field gradients (30 atoms, 112 k-points, spin-polarised): 86 s on 16 vCPUs (Intel Xeon).", "r²SCAN+rVV10 single point, 3 runs (30 atoms, spin-polarised): from 78 s (30 k-points) to 4.3 min (112 k-points) on 16 vCPUs (Intel Xeon), summing to 8.6 min.", "Together these used 2.7 vCPU-hours."]}}